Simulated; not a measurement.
{"formula": "SrLa2Ru", "space_group": "R3m", "property": "Bader charges", "method": {"name": "r²SCAN, with Bader's analysis of the density", "program": "our DFT code", "known_error": "In our tests on over 100 crystals, our DFT code's and VASP's mean charges of an element differed by 0.01 e in the median, and by about 0.3 e at most, in perchlorates, where our DFT code's match a calculation with all the electrons."}, "notes": ["A Bader charge is not an oxidation state: in a salt it's usually smaller, and in an alloy it also counts how the atoms share the space.", "Our own script averages the atoms' charges, and gives any maximum of the density on a bond between two like atoms of a non-metal or metalloid to those atoms.", "Electrons between the atoms, as in an electride, count as an atom's unless the density has a maximum there.", "The remaining notes are on the crystal's structure and ground state.", "r²SCAN can give a metal moments that are too large, or that the real one lacks, and can choose the wrong order."], "caution": "Some of these results are doubtful; see the notes after them.", "values": {"mean_charges_e": {"Sr": null, "La": 0.84, "Ru": -1.86}, "mean_basin_volumes_Å3": {"Sr": null, "La": 34.9, "Ru": 33.4}, "electrons_outside_the_atoms_per_formula_unit": null}, "structure": {"cell": {"a": 4.206, "c": 29.874}, "sites": [["Sr", "3a", 0, 0, 0], ["La", "3a", 0, 0, 0.2178], ["La", "3a", 0, 0, 0.4527], ["Ru", "3a", 0, 0, 0.8357]], "relaxed_in": "r²SCAN", "starting_structure": "a calculated one from the Alexandria database"}, "ground_state": {"method": "r²SCAN", "program": "our DFT code", "energy_above_hull_meV_per_atom": null, "magnetic_order": "ferromagnetic", "kind_of_order_is_decided_in_this_method": false}, "notes_on_the_results": {"notes": ["The density has maxima away from the nuclei, whose electrons belong to no atom.", "Some are so faint that a small change of the density could remove them. Sr has +0.33 e with them and about +0.18 without, so its charge is not settled.", "For the same reason we give no value for the electrons outside the atoms or Sr's mean volume.", "The basins leave out 2% of the cell, where the density is under 0.001 electrons per bohr³ or belongs to no atom."]}, "run_times": {"this_property": ["Our DFT code, r²SCAN single point with Bader charges (4 atoms, 1,728 k-points, spin-polarised): 1.8 min on 16 vCPUs (Intel Xeon)."]}}